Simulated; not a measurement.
{"formula": "CaY2Se3", "space_group": "Immm", "property": "Bader charges", "method": {"name": "r²SCAN, with Bader's analysis of the density", "program": "our DFT code", "known_error": "In our tests on over 100 crystals, our DFT code's and VASP's mean charges of an element differed by 0.01 e in the median, and by about 0.3 e at most, in perchlorates, where our DFT code's match a calculation with all the electrons."}, "notes": ["A Bader charge is not an oxidation state: in a salt it's usually smaller, and in an alloy it also counts how the atoms share the space.", "Our own script averages the atoms' charges, and gives any maximum of the density on a bond between two like atoms of a non-metal or metalloid to those atoms.", "Electrons between the atoms, as in an electride, count as an atom's unless the density has a maximum there."], "values": {"mean_charges_e": {"Ca": 1.41, "Y": 1.72, "Se": -1.62}, "mean_basin_volumes_Å3": {"Ca": 13.4, "Y": 16.4, "Se": 33.4}}, "structure": {"cell": {"a": 4.087, "b": 5.796, "c": 12.345}, "sites": [["Ca", "2a", 0, 0, 0], ["Y", "4i", 0, 0, 0.3347], ["Se", "2d", 0.5, 0, 0.5], ["Se", "4j", 0.5, 0, 0.1675]], "relaxed_in": "r²SCAN", "starting_structure": "a calculated one from the Alexandria database"}, "ground_state": {"method": "r²SCAN", "program": "our DFT code", "energy_above_hull_meV_per_atom": 18, "magnetic_order": "none"}, "notes_on_the_results": {"notes": ["The remaining notes are on the crystal's structure and ground state.", "The crystal lies 18 meV per atom above another structure of this formula, one from OQMD in space group P-3m1."]}, "run_times": {"this_property": ["Our DFT code, r²SCAN single point with Bader charges (6 atoms, 576 k-points): 16 s on 4 vCPUs (AMD EPYC)."]}}